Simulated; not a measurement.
{"material": "amorphous SiO₂/largely crystalline HfO₂ with an oxide layer of 50% Ti and 50% U", "family": "dipole layers between amorphous silica and largely crystalline hafnia", "design": {"dopant": "U", "codopant": "Ti", "share": 50}, "added_cations_1e14_per_cm2": {"Ti": 3.63, "U": 3.63}, "method": "Learned potentials made this structure. NEP89 quenched the two films, and PET-MAD relaxed them, and then, with every mass set to 25 u, melted the middle of the stack at 5000 K, held it at 3200 K for 4.5 ps, cooled it to 1400 K in 9 ps and then to 100 K, and relaxed it. r²SCAN at 500 eV (PAW, Γ point, dipole correction) then relaxed it for up to 12 steps, towards 0.12 eV/Å. Atoms tagged 0 stayed where the potentials put them, and those tagged 2 moved as one body. The undoped stacks' and crystalline oxides' values were calculated beforehand in the DFT code, with the same PAW files. A threshold shift is the vacuum step of a blank, which is the same stack with a layer of HfO₂, less this stack's.", "check_against_measurements": "This method missed its check: for six elements, differences between mean shifts were 0.32 V off, where 0.25 was allowed and predicting no change gives 0.44. That supports a large change's direction, and not its size. The other quantities are unchecked. Measured with Ti alone, in other stacks: about +0.25 V for 1 nm of its oxide (Maeng et al., Applied Physics Letters 96, 082905, 2010). No measured shift was compared for U.", "limits": "There is no silicon channel, gate metal or fixed charge, and the layer was put at the interface by hand. The potentials have no explicit long-range electrostatics. PET-MAD's energies favour large dipoles more than r²SCAN's do, so it probably exaggerates differences between layers. The slab's free faces can set its gap. The melt's height is fixed by an assumed volume for each oxide, which the added thickness mostly repeats.", "note": "This is one small glass. Its step scatters from glass to glass by 0.6 to 1.2 V, depending on the layer, so only the mean of many is a prediction. A state's shares are as the DFT code divides it among the atoms, and another division would give other shares.", "zero_of_the_shifts": "The blank only adds HfO₂ to HfO₂, which should shift nothing, yet its vacuum step lies 0.26 ± 0.05 V from that of the stack with no layer, for an unknown cause. So the zero of these shifts is unsure by about that much, and those from the blank were mostly more negative than the measured ones. This layer's mean shift is negative from the blank and positive from the stack with no layer, so the calculation doesn't show which way it moves a threshold.", "threshold_shift_of_all_cells_V": {"mean": -0.193, "standard_error": 0.068, "cells": 116, "mean_from_the_stack_with_no_layer": 0.072}, "r2SCAN": {"vacuum_step_hafnia_less_silica_eV": -0.937, "slab_gap_eV": 1.515, "highest_filled_state_shares": {"O": 0.93, "Si": 0.0, "Hf": 0.04, "Ti": 0.02, "U": 0.0}, "lowest_empty_state_shares": {"O": 0.08, "Si": 0.0, "Hf": 0.0, "Ti": 0.0, "U": 0.92}, "threshold_shift_V": -0.031, "largest_force_left_eV_per_angstrom": 0.28, "dopants": {"Ti": {"effective_coordination_number": 4.39, "oxygen_bond_angstrom": 1.856, "share_of_its_oxygens_on_Si": 0.12, "share_of_its_oxygens_on_Hf": 0.62}, "U": {"effective_coordination_number": 4.98, "oxygen_bond_angstrom": 2.053, "share_of_its_oxygens_on_Si": 0.15, "share_of_its_oxygens_on_Hf": 0.55}}, "Si_O_Si_bridges": 45, "oxygens_on_one_Si": 6, "O_O_bonds": 0}, "structure_from_the_learned_potentials": {"cell_angstrom": [10.5, 10.5, 30.0], "elements": "O O O Si O O Si O O Si Si Si O O Si Si O Si O Si O Si Si Si O O Si O Si O O O Si Si O O Si O O Si O O Si O O O O O O O O O O Si O Si Si O O Si O O O O O O O O Si O O O O Hf Hf O O O O O O O O Hf Hf O O Hf O O O Hf O O O O Hf Hf O O O O Hf O Hf O O O Hf O Hf Hf O O O O O Hf Hf Hf O O O Hf Hf O O Hf O Hf O O O Hf O Hf O O O O Hf O Hf O O O Ti Ti U O O O O O O O O O O O O U O O O Ti O O Ti U O U", "tags": "0110111100111100010000100000110111010111101111010000110011100111100010102121122122212112121111111122221112222122121112211221221112222211211222111111111111111111111111111111", "positions_angstrom": [[9.99, 1.163, 5.42], [7.02, 1.394, 10.911], [4.451, 7.777, 17.798], [6.334, 0.602, 7.21], [10.166, 8.264, 9.38], [9.761, 5.381, 18.065], [9.963, 4.857, 13.547], [0.438, 9.599, 11.361], [8.33, 4.993, 7.913], [7.31, 4.896, 9.177], [0.096, 1.647, 9.269], [4.295, 8.589, 9.88], [8.211, 9.484, 10.736], [0.262, 2.846, 10.325], [10.016, 8.405, 7.801], [2.273, 7.023, 7.03], [2.165, 5.665, 6.132], [8.4, 7.359, 13.102], [5.89, 4.426, 8.496], [10.462, 2.546, 6.209], [2.137, 4.033, 8.202], [7.879, 7.685, 5.987], [4.095, 4.225, 11.671], [8.198, 4.75, 6.296], [9.816, 9.944, 7.3], [5.176, 10.099, 6.658], [4.969, 8.501, 6.88], [7.59, 0.715, 6.192], [5.954, 2.102, 11.874], [6.912, 6.193, 10.052], [8.616, 7.689, 7.425], [4.908, 2.983, 10.971], [9.98, 4.254, 10.472], [9.662, 8.731, 10.842], [2.608, 6.528, 8.555], [8.376, 4.069, 10.121], [9.007, 10.452, 5.975], [7.414, 3.934, 15.523], [2.964, 4.814, 10.655], [7.782, 0.344, 9.959], [2.72, 0.29, 11.707], [3.49, 7.952, 6.436], [5.992, 6.572, 11.339], [9.428, 7.503, 11.84], [9.186, 0.981, 9.575], [5.094, 1.01, 12.69], [8.546, 9.016, 5.223], [3.745, 3.82, 13.206], [6.987, 0.029, 8.575], [0.841, 7.789, 7.08], [8.214, 6.169, 5.453], [1.482, 3.083, 5.849], [4.685, 7.364, 10.839], [4.24, 10.327, 12.051], [6.249, 7.796, 6.142], [5.566, 3.624, 7.098], [2.051, 5.186, 9.34], [6.887, 7.246, 12.486], [1.332, 0.621, 9.427], [2.477, 4.132, 6.617], [10.492, 2.224, 7.792], [6.572, 2.979, 13.093], [4.93, 9.9, 10.62], [2.687, 8.914, 9.875], [5.31, 5.28, 12.033], [5.664, 2.043, 7.41], [4.088, 3.887, 6.469], [4.992, 8.235, 8.469], [1.782, 10.087, 10.591], [6.736, 4.058, 6.049], [0.459, 5.321, 9.683], [9.41, 3.754, 5.866], [3.459, 0.436, 22.763], [0.491, 0.555, 20.672], [2.046, 5.692, 23.248], [6.768, 5.442, 17.974], [1.74, 9.139, 21.114], [8.667, 2.194, 24.727], [8.669, 9.19, 24.728], [4.431, 5.768, 20.352], [0.931, 0.443, 22.962], [6.182, 3.944, 22.963], [0.609, 9.193, 24.774], [8.137, 5.799, 19.52], [9.963, 0.442, 24.355], [1.789, 5.306, 21.173], [2.138, 9.277, 17.129], [2.047, 9.192, 23.248], [4.397, 10.327, 15.802], [8.668, 5.694, 24.73], [1.802, 0.254, 19.135], [10.412, 3.849, 21.059], [4.536, 2.398, 20.655], [7.775, 2.089, 17.563], [7.045, 5.965, 21.196], [5.163, 5.561, 15.574], [5.494, 7.342, 20.863], [8.072, 9.429, 19.557], [8.71, 7.437, 22.77], [3.417, 9.19, 24.721], [8.711, 0.438, 22.772], [0.609, 2.193, 24.776], [2.824, 8.987, 19.036], [6.892, 9.168, 21.168], [10.376, 7.209, 17.443], [6.183, 0.445, 22.962], [3.458, 3.94, 22.765], [0.93, 3.942, 22.96], [4.71, 7.442, 24.349], [9.734, 9.392, 20.892], [7.299, 9.193, 23.255], [2.045, 2.193, 23.247], [1.651, 2.36, 21.178], [5.857, 2.193, 24.776], [9.984, 9.35, 17.241], [0.006, 3.172, 19.168], [9.8, 5.772, 20.848], [4.71, 0.441, 24.348], [9.963, 3.942, 24.354], [5.742, 0.772, 16.881], [1.4, 5.797, 16.84], [0.932, 7.442, 22.962], [6.184, 7.444, 22.964], [3.328, 4.095, 20.454], [4.71, 3.942, 24.349], [5.857, 5.692, 24.777], [9.224, 7.656, 19.243], [8.328, 9.452, 15.822], [4.366, 9.049, 20.402], [7.297, 2.194, 23.254], [3.416, 2.19, 24.718], [3.418, 5.694, 24.719], [0.61, 5.691, 24.774], [9.963, 7.442, 24.354], [0.924, 5.324, 14.037], [0.216, 7.627, 20.776], [3.46, 7.438, 22.763], [4.745, 0.44, 18.597], [8.179, 3.813, 19.943], [8.708, 3.941, 22.772], [7.298, 5.693, 23.256], [5.857, 9.195, 24.776], [5.186, 0.583, 20.5], [9.652, 0.587, 19.012], [2.172, 1.483, 16.55], [7.168, 9.745, 17.626], [8.512, 2.126, 19.396], [0.767, 4.129, 17.817], [6.188, 7.129, 17.158], [9.569, 3.378, 14.108], [6.757, 7.616, 19.257], [7.228, 0.66, 15.381], [9.732, 0.587, 15.506], [4.262, 9.122, 13.098], [8.791, 5.965, 13.856], [1.297, 7.607, 19.042], [6.12, 8.352, 15.435], [7.152, 0.955, 20.015], [0.306, 7.659, 15.479], [9.551, 1.99, 21.119], [3.199, 7.485, 15.022], [8.653, 2.4, 15.686], [2.385, 4.013, 18.687], [8.49, 8.654, 14.028], [5.17, 2.535, 15.944], [1.629, 6.552, 15.195], [10.032, 4.709, 11.972], [8.244, 7.418, 16.693], [4.404, 8.812, 14.873], [5.456, 3.973, 14.588], [10.459, 2.852, 16.669], [0.873, 0.358, 17.075]]}, "structure_after_r2SCAN": {"cell_angstrom": [10.5, 10.5, 30.0], "elements": "O O O Si O O Si O O Si Si Si O O Si Si O Si O Si O Si Si Si O O Si O Si O O O Si Si O O Si O O Si O O Si O O O O O O O O O O Si O Si Si O O Si O O O O O O O O Si O O O O Hf Hf O O O O O O O O Hf Hf O O Hf O O O Hf O O O O Hf Hf O O O O Hf O Hf O O O Hf O Hf Hf O O O O O Hf Hf Hf O O O Hf Hf O O Hf O Hf O O O Hf O Hf O O O O Hf O Hf O O O Ti Ti U O O O O O O O O O O O O U O O O Ti O O Ti U O U", "tags": "0110111100111100010000100000110111010111101111010000110011100111100010102121122122212112121111111122221112222122121112211221221112222211211222111111111111111111111111111111", "positions_angstrom": [[9.99, 1.163, 5.42], [6.94, 1.395, 10.937], [3.886, 7.794, 17.946], [6.334, 0.602, 7.21], [10.112, 8.253, 9.396], [9.268, 5.482, 18.178], [9.677, 4.825, 13.61], [0.418, 9.566, 11.374], [8.33, 4.993, 7.913], [7.31, 4.896, 9.177], [0.05, 1.675, 9.279], [4.229, 8.546, 9.853], [8.198, 9.532, 10.745], [0.262, 2.867, 10.336], [10.016, 8.405, 7.801], [2.273, 7.023, 7.03], [2.165, 5.665, 6.132], [8.165, 7.392, 13.111], [5.89, 4.426, 8.496], [10.462, 2.546, 6.209], [2.137, 4.033, 8.202], [7.879, 7.685, 5.987], [4.024, 4.188, 11.669], [8.198, 4.75, 6.296], [9.816, 9.944, 7.3], [5.176, 10.099, 6.658], [4.969, 8.501, 6.88], [7.59, 0.715, 6.192], [5.851, 2.03, 11.928], [6.87, 6.198, 10.028], [8.616, 7.689, 7.425], [4.782, 2.888, 11.034], [9.98, 4.269, 10.536], [9.615, 8.732, 10.867], [2.608, 6.528, 8.555], [8.378, 4.12, 10.161], [9.007, 10.452, 5.975], [7.088, 4.007, 15.607], [2.925, 4.788, 10.646], [7.74, 0.378, 9.972], [2.692, 0.31, 11.648], [3.49, 7.952, 6.436], [5.884, 6.544, 11.272], [9.31, 7.578, 11.946], [9.112, 1.081, 9.589], [5.056, 0.88, 12.728], [8.546, 9.016, 5.223], [3.63, 3.872, 13.219], [6.987, 0.029, 8.575], [0.841, 7.789, 7.08], [8.214, 6.169, 5.453], [1.482, 3.083, 5.849], [4.539, 7.261, 10.764], [4.164, 10.249, 12.04], [6.249, 7.796, 6.142], [5.566, 3.624, 7.098], [2.029, 5.188, 9.338], [6.7, 7.332, 12.394], [1.247, 0.607, 9.422], [2.477, 4.132, 6.617], [10.492, 2.224, 7.792], [6.416, 2.936, 13.168], [4.9, 9.807, 10.642], [2.634, 8.922, 9.826], [5.276, 5.216, 11.981], [5.664, 2.043, 7.41], [4.088, 3.887, 6.469], [4.992, 8.235, 8.469], [1.733, 10.081, 10.57], [6.736, 4.058, 6.049], [0.449, 5.341, 9.737], [9.41, 3.754, 5.866], [3.019, 0.448, 22.952], [0.204, 0.56, 20.845], [1.607, 5.705, 23.437], [6.224, 5.436, 18.095], [1.178, 9.15, 21.347], [8.228, 2.206, 24.916], [8.23, 9.202, 24.918], [3.91, 5.841, 20.539], [0.492, 0.455, 23.152], [5.743, 3.956, 23.152], [0.17, 9.206, 24.964], [7.609, 5.744, 19.65], [9.524, 0.454, 24.544], [1.32, 5.224, 21.356], [1.32, 8.922, 17.446], [1.608, 9.204, 23.437], [3.879, 10.294, 15.75], [8.229, 5.706, 24.919], [1.56, 0.125, 19.318], [10.014, 3.93, 21.276], [4.126, 2.42, 20.798], [7.633, 2.125, 17.608], [6.559, 5.998, 21.355], [4.794, 5.579, 15.579], [5.018, 7.384, 21.074], [7.484, 9.331, 19.589], [8.271, 7.449, 22.959], [2.978, 9.202, 24.91], [8.272, 0.45, 22.961], [0.169, 2.206, 24.965], [2.3, 8.724, 19.235], [6.438, 9.14, 21.314], [9.945, 7.332, 17.747], [5.744, 0.457, 23.151], [3.018, 3.952, 22.954], [0.49, 3.955, 23.149], [4.271, 7.455, 24.539], [9.212, 9.549, 20.818], [6.859, 9.206, 23.444], [1.606, 2.206, 23.436], [1.252, 2.352, 21.337], [5.417, 2.205, 24.965], [9.237, 9.372, 17.668], [-0.495, 3.432, 19.368], [9.273, 5.764, 21.042], [4.271, 0.454, 24.537], [9.524, 3.954, 24.543], [5.221, 0.739, 16.789], [1.001, 5.953, 17.094], [0.493, 7.454, 23.151], [5.744, 7.456, 23.154], [2.889, 4.096, 20.611], [4.271, 3.954, 24.538], [5.418, 5.704, 24.966], [8.646, 7.594, 19.499], [7.916, 9.392, 15.967], [3.914, 9.121, 20.47], [6.858, 2.206, 23.444], [2.976, 2.203, 24.907], [2.978, 5.706, 24.908], [0.171, 5.704, 24.963], [9.523, 7.454, 24.543], [0.517, 5.343, 14.33], [-0.452, 7.702, 21.078], [3.02, 7.45, 22.952], [4.414, 0.709, 18.583], [7.547, 3.755, 20.058], [8.268, 3.953, 22.961], [6.858, 5.706, 23.446], [5.418, 9.207, 24.965], [4.779, 0.638, 20.465], [9.668, 0.938, 19.05], [1.757, 1.187, 16.621], [6.563, 9.717, 17.66], [8.184, 2.169, 19.612], [0.337, 4.249, 17.981], [5.645, 7.116, 17.272], [9.236, 3.357, 14.194], [6.184, 7.607, 19.364], [6.91, 0.654, 15.489], [9.403, 0.494, 15.696], [4.033, 9.011, 13.042], [8.457, 5.908, 13.743], [0.732, 7.444, 19.462], [5.619, 8.299, 15.512], [6.818, 0.886, 20.016], [-0.331, 7.685, 15.714], [9.152, 2.008, 21.24], [2.65, 7.569, 15.049], [8.369, 2.363, 15.79], [1.958, 4.021, 18.835], [8.116, 8.594, 14.157], [4.866, 2.537, 15.862], [1.086, 6.676, 15.428], [10.044, 4.646, 12.069], [7.653, 7.42, 16.901], [3.959, 8.769, 14.836], [5.302, 4.039, 14.592], [10.144, 2.916, 16.807], [0.395, 0.318, 17.394]]}, "run_times": ["melt and quench of 2 cells with the learned potential PET-MAD, 64 runs (172 atoms): 2,239 to 7,518 s each on 4 vCPUs (AMD EPYC, Intel Xeon).", "r²SCAN relaxation, 127 runs (172 atoms): 419 to 7,161 s each on 16 vCPUs (AMD EPYC, Intel Xeon).", "HSE06 single point, 3 runs (172 atoms): 728 to 854 s each on 16 vCPUs (AMD EPYC)."]}